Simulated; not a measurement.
{"formula": "C3H9Cl2PPt", "space_group": "P2_1/c", "property": "orbital make-up of the electronic states", "method": {"name": "r²SCAN+rVV10, with Löwdin's projections of the states", "program": "our DFT code", "known_error": "In our tests on 61 crystals, our DFT code and VASP agreed within 0.05 eV on a centre and 1 point on a share nine times in ten, but another choice of orbitals often changes a share by 10 to 60% of itself, and typically moves a centre by 0.1 eV, or by 0.3 for an early metal's d and 0.7 for a metal's p."}, "notes": ["Our DFT code projects the states on free atoms' orbitals, made orthogonal by Löwdin's method, and our own script averages over energy, so counts and shares are approximate.", "A shell's centre is the mean energy of the middle 80% of its filled states, over all its element's atoms, and its marks are the means around their 10% and 90% points. Its count includes its share of the bonds, so a formally empty shell has one too.", "Energies are from the valence-band top, and states are counted down to −12 eV, or −17 for C 2p, P 3p and Cl 3p. A shell may have gaps between its marks, so its centre is a mean and needn't be a level. Weight in a distant band can pull a mark far out, and the centre too.", "The shares of the highest filled and the lowest empty state are means over any states that are degenerate with them. Those within 0.3 eV can differ, since a flatter band nearby can outweigh that state.", "The rest of the states lies in shells that aren't named, such as most elements' outer s, or in no orbital, as between the atoms. Most metals' empty p shells aren't projected on, so their neighbours' counts and shares take in part of that weight.", "These states are calculated without spin–orbit coupling, which would split Pt 5d.", "The remaining notes are on the crystal's structure and ground state.", "In a crystal of molecules, the gap in r²SCAN+rVV10 was typically 35 to 45% narrower than by G₀W₀ in our tests.", "With spin–orbit coupling a gap in r²SCAN+rVV10 is usually too narrow, so it needn't be nearer the real one than the gap without."], "structure": {"cell": {"a": 6.47, "b": 10.502, "c": 11.629, "beta": 107.17}, "sites": [["Pt", "4e", 0.0023, 0.1077, 0.3827], ["C", "4e", 0.0879, 0.6189, 0.4142], ["C", "4e", 0.2619, 0.6718, 0.8139], ["C", "4e", 0.4685, 0.5836, 0.3408], ["P", "4e", 0.2072, 0.6602, 0.2971], ["H", "4e", 0.0667, 0.1677, 0.1014], ["H", "4e", 0.0638, 0.516, 0.4136], ["H", "4e", 0.1096, 0.6194, 0.7918], ["H", "4e", 0.1961, 0.6486, 0.5015], ["H", "4e", 0.3556, 0.6511, 0.9067], ["H", "4e", 0.3548, 0.6426, 0.754], ["H", "4e", 0.4459, 0.0189, 0.8465], ["H", "4e", 0.4389, 0.121, 0.0712], ["H", "4e", 0.4464, 0.1039, 0.2253], ["Cl", "4e", 0.2338, 0.0423, 0.5815], ["Cl", "4e", 0.2587, 0.2513, 0.3646]], "relaxed_in": "r²SCAN+rVV10", "starting_structure": "a measured one from the Crystallography Open Database"}, "values": {"filled_shells": {"Pt 5d": {"electrons_per_atom": 8.7, "centre_eV": -1.79, "lower_mark_eV": -4.9, "upper_mark_eV": -0.2}, "C 2p": {"electrons_per_atom": 3.6, "centre_eV": -4.82, "lower_mark_eV": null, "upper_mark_eV": -2.9}, "P 3p": {"electrons_per_atom": 2.7, "centre_eV": null, "lower_mark_eV": null, "upper_mark_eV": -2.2}, "H 1s": {"electrons_per_atom": 0.6, "centre_eV": -4.96, "lower_mark_eV": -7.0, "upper_mark_eV": -3.3}, "Cl 3p": {"electrons_per_atom": 5.4, "centre_eV": -2.72, "lower_mark_eV": -5.2, "upper_mark_eV": -0.5}}, "shares_within_0.3_eV_of_the_valence_band_top_percent": {"Pt 5d": 58, "Cl 3p": 40, "C 2p": 1, "the rest": 1}, "shares_within_0.3_eV_of_the_conduction_band_bottom_percent": {"Pt 5d": 40, "Cl 3p": 28, "P 3p": 13, "H 1s": 4, "C 2p": 1, "the rest": 14}, "shares_of_the_highest_filled_state_percent": {"Pt 5d": 58, "Cl 3p": 40, "C 2p": 1, "the rest": 1}, "shares_of_the_lowest_empty_state_percent": {"Pt 5d": 40, "Cl 3p": 27, "P 3p": 13, "H 1s": 5, "C 2p": 1, "the rest": 15}}, "ground_state": {"method": "r²SCAN+rVV10", "program": "our DFT code", "energy_above_hull_meV_per_atom": 0, "magnetic_order": "none"}, "notes_on_the_results": {"notes": ["Part of P 3p lies far down, among the s bands, which pull its lower mark down to −12.6 eV, and can pull its centre too, which comes out at −5.33 eV, so neither is given as a value.", "Part of C 2p lies far down, among the s bands, which pull its lower mark down to −7.0 eV, so that isn't given as a value.", "The remaining notes are on the crystal's structure and ground state.", "Its volume ends 5% smaller than in the measured structure from which it began. The calculation leaves out thermal and zero-point expansion."]}, "run_times": {"this_property": ["Our DFT code, r²SCAN+rVV10 single point with density of states (64 atoms, 36 k-points, 270-point k-mesh for the density of states): 2.6 min on 16 vCPUs (Intel Xeon)."]}}